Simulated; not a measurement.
{"formula": "Pr4N2Se3", "space_group": "C2/c", "property": "Bader charges", "method": {"name": "r²SCAN, with Bader's analysis of the density", "program": "our DFT code", "known_error": "In our tests on ten compounds of lanthanides with 4f in the core, our DFT code's charge on the lanthanide was 0.03 to 0.08 e higher than VASP's, and no other element's differed by more."}, "notes": ["A Bader charge is not an oxidation state: in a salt it's usually smaller, and in an alloy it also counts how the atoms share the space.", "Our own script averages the atoms' charges, and gives any maximum of the density on a bond between two like atoms of a non-metal or metalloid to those atoms.", "The remaining notes are on the crystal's structure and ground state.", "Pr is calculated as trivalent, with its 4f electrons held in the core, so their moment and levels are left out. Its PAW file is pslibrary's, regenerated with an added f projector that was set by agreement with VASP.", "The gap in r²SCAN is typically 20 to 30% too narrow, by our tests."], "structure": {"cell": {"a": 13.255, "b": 10.307, "c": 6.539, "beta": 89.8}, "sites": [["Pr", "8f", 0.126, 0.1833, 0.0297], ["Pr", "8f", 0.1647, 0.4204, 0.5717], ["N", "8f", 0.2056, 0.3761, 0.9149], ["Se", "4e", 0, 0.4034, 0.25], ["Se", "8f", 0.1157, 0.1313, 0.5348]], "relaxed_in": "r²SCAN", "starting_structure": "a measured one from the Crystallography Open Database"}, "values": {"mean_charges_e": {"Pr": 1.89, "N": -1.75, "Se": -1.36}, "mean_basin_volumes_Å3": {"Pr": 20.7, "N": 17.6, "Se": 35.1}}, "ground_state": {"method": "r²SCAN", "program": "our DFT code", "energy_above_hull_meV_per_atom": 0, "magnetic_order_without_4f_moments": "none"}, "run_times": {"this_property": ["Our DFT code, r²SCAN single point with Bader charges (18 atoms, 90 k-points): 18 s on 16 vCPUs (AMD EPYC)."]}}